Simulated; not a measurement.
{"formula": "Tl4Sb2O5", "space_group": "Cm", "property": "effective masses", "method": {"name": "r²SCAN without spin–orbit coupling or phonons, as the bare bands' conductivity masses, averaged over each edge's carriers at 300 K", "program": "The DFT code and BoltzTraP2 26.3.1", "known_error": "In our tests against HSE06 with spin–orbit coupling, r²SCAN's mean masses were 8% off for the electrons of 12 semiconductors and 13% off for the holes of nine, which were mostly too light."}, "notes": ["The layers lie in the bc plane.", "A carrier's mass is the harmonic mean over directions.", "The distance to the next band is the least at one k-point, among the states within 0.1 eV of the edge.", "Spin–orbit coupling on its heavy atoms can change the masses markedly.", "Coordinates of k are in the reciprocal axes of the conventional cell.", "The remaining notes are on the crystal's structure and ground state.", "The gap in r²SCAN is typically 20 to 30% too narrow, by our tests.", "With spin–orbit coupling a gap in r²SCAN is usually too narrow, so it needn't be nearer the real one than the gap without."], "caution": "The crystal's structure or ground state is in some doubt; see the notes after the results.", "values": {"electron_mass_mₑ": 0.72, "electron_masses_by_direction_mₑ": {"along b": 0.49, "at 19° from [10−1]": 0.76, "at 5° from [101]": 1.2}, "electron_mass_within_layers_mₑ": 0.62, "electron_density_of_states_mass_mₑ": 0.81, "effective_density_of_conduction_states_at_300_K_per_cm3": 1.8e+19, "conduction_bottom_at": "zone-boundary point k = (1, 0, 0)", "distance_to_the_next_conduction_band_eV": 0.0, "hole_mass_mₑ": 2.2, "hole_masses_by_direction_mₑ": {"at 8° from a": 1.1, "along b": 3.0, "at 8° from the normal to the ab plane": 7.4}, "hole_mass_within_layers_mₑ": 3.9, "hole_density_of_states_mass_mₑ": 2.5, "effective_density_of_valence_states_at_300_K_per_cm3": 9.7e+19, "valence_top_at": "zone-boundary point k = (0, 0, 0.5)", "distance_to_the_next_valence_band_eV": 0.33}, "structure": {"cell": {"a": 11.546, "b": 6.088, "c": 7.451, "beta": 96.39}, "sites": [["Tl", "2a", 0, 0, 0], ["Tl", "2a", 0.1363, 0, 0.4984], ["Tl", "2a", 0.4159, 0, 0.282], ["Tl", "2a", 0.8125, 0, 0.5747], ["Sb", "2a", 0.467, 0, 0.7475], ["Sb", "2a", 0.6893, 0, 0.1203], ["O", "2a", 0.6337, 0, 0.8568], ["O", "4b", 0.0932, 0.265, 0.1979], ["O", "4b", 0.4751, 0.2339, 0.5723]], "relaxed_in": "r²SCAN", "starting_structure": "a calculated one from the Open Quantum Materials Database"}, "ground_state": {"method": "r²SCAN", "program": "dft", "energy_above_hull_meV_per_atom": 57, "magnetic_order": "none"}, "notes_on_the_results": {"notes": ["The remaining notes are on the crystal's structure and ground state.", "The crystal's relaxation moved far from the starting structure."]}, "run_times": {"this_property": ["r²SCAN single point with band energies, 2 runs (11 atoms, 36 k-points): 19 s (bands at 16 k-points) and 44 s (bands at 69 k-points) on 4 vCPUs (Intel Xeon).", "r²SCAN single point with band energies, 4 runs (11 atoms, 36 k-points): from 18 s (bands at 320 k-points) to 41 s (bands at 288 k-points) on 16 vCPUs (Intel Xeon), summing to 2.0 min.", "BoltzTraP2, band interpolation and Boltzmann transport (11 atoms, 4 bands, 590 irreducible k-points): 23 s on 4 vCPUs (AMD EPYC).", "Together these used 37 vCPU-minutes."]}}